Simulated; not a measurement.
{"formula": "NaCeP2Se6", "space_group": "P2_1/c", "property": "the gap and the moments in HISS, a hybrid with two range separations", "method": {"name": "a middle-range hybrid, starting from the crystal as relaxed in r²SCAN+rVV10", "program": "dft", "run_in": "HISS", "in_general": "HISS has exact exchange only at middle range (Lucero et al., 2012). Spin–orbit coupling and zero-point motion are left out. Allowing for those, in our tests it usually beat HSE06 in main-group semiconductors above 1.5 eV (tetrahedral ones mostly within 0.3), copper and silver halides, and wide-gap ionic crystals, though there it stays too narrow. Narrower gaps were too wide, and transition-metal oxides' by up to 3 eV. The DFT code gives the levels and the moments, and our own scripts find the band edges among them.", "caveats": ["The authors of HISS fitted its three parameters partly to the band gaps of a small set of solids, and this crystal may have been among them."]}, "notes": ["The DFT code calculated the crystal as relaxed in r²SCAN+rVV10, with no atom moved and in its magnetic order, in HISS, which has exact exchange only at middle range, on PBE: at most 36%, where two electrons are 0.8 Å apart, and none where they meet or are far apart."], "structure": {"cell": {"a": 12.112, "b": 7.681, "c": 11.686, "beta": 111.77}, "sites": [["Na", "4e", 0.1426, 0.1097, 0.3767], ["Ce", "4e", 0.3422, 0.6075, 0.5877], ["P", "4e", 0.1918, 0.6125, 0.2465], ["P", "4e", 0.3187, 0.0996, 0.7479], ["Se", "4e", 0.0833, 0.5015, 0.3392], ["Se", "4e", 0.1123, 0.7, 0.0557], ["Se", "4e", 0.2042, 0.2065, 0.1257], ["Se", "4e", 0.3079, 0.6785, 0.8525], ["Se", "4e", 0.4054, 0.1957, 0.9374], ["Se", "4e", 0.4488, 0.5261, 0.183]], "relaxed_in": "r²SCAN+rVV10", "starting_structure": "a measured one from the Crystallography Open Database"}, "values": {"band_gap_by_HISS_in_eV": 3.32, "excess_of_the_least_direct_gap_over_the_band_gap_by_HISS_in_eV": 0}, "notes_on_the_results": {"notes": ["Band gap (HISS): 3.32 eV, direct, at Γ. Both edges belong to the majority spin. r²SCAN+rVV10's own gap is 0.98 eV, and direct, at the zone-boundary point k = (0.5, 0, 0). Here k is in the reciprocal axes of the conventional cell.", "Moments in HISS: Ce 1.00 (1.00 before) μB, with a net moment of 1.00 μB per formula unit."]}, "run_times": {"this_calculation": ["HISS single point with band energies, with its SCF unconverged, 2 runs (40 atoms, 9 k-points, bands at 3 k-points, spin-polarised): 5.3 to 6.0 min each on 32 vCPUs (AMD EPYC).", "PBEsol+U single point, with its SCF unconverged, 3 runs (40 atoms, 4 k-points, spin-polarised): 5.3 to 14 min each on 4 vCPUs, summing to 31 min.", "PBEsol+U single point (40 atoms, 4 k-points, spin-polarised): 8.1 min on 16 vCPUs (AMD EPYC).", "PBEsol+U single point (40 atoms, 4 k-points, spin-polarised): 3.1 min on 4 vCPUs (Intel Xeon).", "PBEsol+U search for the lowest filling of the orbitals (40 atoms, 4 k-points, spin-polarised, light settings): 9.4 min on 4 vCPUs (Intel Xeon).", "HISS single point with band energies (40 atoms, 9 k-points, bands at 3 k-points, spin-polarised): 16 min on 32 vCPUs (AMD EPYC).", "Together these used 20 vCPU-hours."]}}